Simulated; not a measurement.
{"formula": "GeS", "space_group": "Pmma", "property": "surface energy and work function", "of": {"face": "(0 0 1)", "termination": "S, with Ge at 1.45 Å beneath it as cut"}, "method": {"name": "r²SCAN+rVV10 on a slab", "program": "dft", "known_error": "In our r²SCAN tests, work functions were 0.2 eV too low on average and up to 0.7 (37 faces of 16 crystals), and five elements' mean surface energies within 21% of measurement; compounds' are untested."}, "notes": ["The surface stress is rough: in our test on one face of a metal, it went from 0.8 to 1.9 N/m with the mesh and the thickness.", "Layers, chains or molecules can stay where the learned potential left them, with forces under the limit, so the outer atoms' moves are unsure.", "The cut breaks no bond between nearest neighbours.", "The slab is bare and stoichiometric. A learned potential (PET-OMat) chose its cut and starting positions, from which r²SCAN+rVV10 relaxed it. A reconstruction may have been missed, and no other thickness was tried."], "caution": "Some of these results are doubtful; see the notes after them.", "values": {"surface_energy_J_per_m2": 0.08, "cleavage_energy_meV_per_A2": 10.0, "work_function_eV": null, "tensile_surface_stress_averaged_over_directions_N_per_m": 0.0, "outer_atoms_move_out_from_slab_middle_A": {"S": 0.01}}, "structure": {"cell": {"a": 4.137, "b": 3.41, "c": 7.447}, "sites": [["Ge", "2e", 0.25, 0, 0.0912], ["S", "2f", 0.25, 0.5, 0.2855]], "relaxed_in": "r²SCAN+rVV10", "starting_structure": "a calculated one from the Alexandria database", "slab": {"atoms": 8, "thickness_A": 14.9, "surface_cell": {"a": 3.41, "b": 4.14, "gamma": 90.0}}}, "ground_state": {"method": "r²SCAN+rVV10", "program": "dft", "energy_above_hull_meV_per_atom": 50, "magnetic_order": "none"}, "notes_on_the_results": {"notes": ["The crystal has next to no gap, but the slab has one of 0.24 eV, and its Fermi level is taken at the middle of that. So its levels are unreliable, and aren't given as values.", "The remaining notes are on the crystal's structure and ground state.", "Another structure of this formula, a measured one (COD 2107064) in space group Pnma, lies 30 meV per atom below the crystal.", "The ground state's bands, in r²SCAN+rVV10, touch or overlap only slightly, and that functional can close a real gap."]}, "run_times": {"this_property": ["The learned potential PET-OMat, first guess at the structure, which DFT may not use (4 atoms): 11 s on 4 vCPUs (AMD EPYC).", "The learned potential PET-OMat, screening and relaxations of candidate slabs, 2 runs (at most 128 atoms): 73 s (1 face) and 84 s (12 faces) on 16 vCPUs (Intel Xeon).", "r²SCAN+rVV10 relaxation in a fixed cell, 3 runs (cell with vacuum): from 9 s (8 atoms, 99 k-points, 4 steps) to 69 s (28 atoms, 33 k-points, 7 steps) on 16 vCPUs (Intel Xeon), summing to 2.2 min.", "r²SCAN+rVV10 single point (8 atoms, 224 k-points, cell with vacuum): 34 s on 4 vCPUs (Intel Xeon).", "r²SCAN+rVV10 single point, 4 runs: from 7 s (4 atoms, 1,984 k-points) to 68 s (28 atoms, 64 k-points, cell with vacuum) on 16 vCPUs, summing to 2.6 min.", "r²SCAN+rVV10 single point with band energies (8 atoms, 224 k-points, bands at 44 k-points, cell with vacuum): 11 s on 16 vCPUs (Intel Xeon).", "Together these used 2.1 vCPU-hours.", "These runs were for 3 cuts of its faces together."]}}